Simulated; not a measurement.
{"formula": "Na4Ni5(PO4)2(P2O7)2", "space_group": "P2_1/c", "property": "effective masses", "method": {"name": "r²SCAN+U without spin–orbit coupling or phonons, as the bare bands' conductivity masses, averaged over each edge's carriers at 300 K", "program": "The DFT code and BoltzTraP2 26.3.1"}, "notes": ["A carrier's mass is the harmonic mean over directions.", "The distance to the next band is the least at one k-point, among the states within 0.1 eV of the edge.", "A density-of-states mass is that of one band with both spins which would hold as many carriers.", "The moments are held in their order, which a real crystal may have lost at 300 K. Another order, even of nearly the same energy, can halve or double a heavy mass.", "Values are capped at 50 mₑ. A heavier mass is only rough, and the interpolation's noise can make it far too light.", "These masses can depend strongly on the U, and with the same U two codes differed by a quarter in one of our tests. Real carriers in such a crystal may hop as small polarons, which are left out.", "Coordinates of k are in the reciprocal axes of the conventional cell.", "The remaining notes are on the crystal's structure and ground state.", "In our tests on oxides of divalent Mn or Ni, the gap in r²SCAN with a U was mostly too narrow, by up to 1.8 eV.", "r²SCAN+U can choose the wrong magnetic order, or give one to a crystal that really has none."], "caution": "Some of these results are doubtful; see the notes after them.", "values": {"electron_mass_mₑ": 20, "electron_masses_by_direction_mₑ": {"along b": 6.8, "at 3° from [10−1]": "over 50", "at 7° from [101]": "over 50"}, "electron_density_of_states_mass_mₑ": 14, "effective_density_of_conduction_states_at_300_K_per_cm3": 1.4e+21, "conduction_bottom_at": "zone-boundary point k = (0.5, 0, 0)", "distance_to_the_next_conduction_band_of_its_spin_eV": 0.0, "distance_to_the_conduction_bottom_of_the_other_spin_eV": 0.0, "hole_mass_mₑ": 6.6, "hole_masses_by_direction_mₑ": {"along c": 2.7, "along b": 12, "normal to the bc plane": "over 50"}, "hole_density_of_states_mass_mₑ": 3.7, "effective_density_of_valence_states_at_300_K_per_cm3": 1.8e+20, "valence_top_at": "Γ", "distance_to_the_next_valence_band_of_its_spin_eV": 0.0, "distance_to_the_valence_top_of_the_other_spin_eV": 0.19}, "structure": {"cell": {"a": 12.529, "b": 6.59, "c": 10.564, "beta": 103.81}, "sites": [["Na", "4e", 0.1583, 0.0905, 0.5437], ["Na", "4e", 0.3512, 0.5189, 0.8624], ["Ni", "2a", 0, 0, 0], ["Ni", "4e", 0.1331, 0.7395, 0.2821], ["Ni", "4e", 0.3325, 0.5095, 0.3036], ["P", "4e", 0.0851, 0.2359, 0.2739], ["P", "4e", 0.2557, 0.6125, 0.567], ["P", "4e", 0.4177, 0.2029, 0.0907], ["O", "4e", 0.001, 0.2133, 0.1392], ["O", "4e", 0.0062, 0.2298, 0.8662], ["O", "4e", 0.1555, 0.048, 0.3195], ["O", "4e", 0.1596, 0.0809, 0.766], ["O", "4e", 0.167, 0.0453, 0.0471], ["O", "4e", 0.2421, 0.7251, 0.1655], ["O", "4e", 0.2692, 0.7046, 0.4383], ["O", "4e", 0.3558, 0.1275, 0.6395], ["O", "4e", 0.3704, 0.509, 0.6356], ["O", "4e", 0.3908, 0.2013, 0.9421], ["O", "4e", 0.4615, 0.6995, 0.3443]], "relaxed_in": "r²SCAN+U (U = 2.4 eV on Ni)", "starting_structure": "a calculated one from the Materials Project"}, "ground_state": {"method": "r²SCAN+U", "program": "dft", "energy_above_hull_meV_per_atom": 0, "magnetic_order": "ferrimagnetic", "kind_of_order_is_decided_in_this_method": false}, "notes_on_the_results": {"notes": ["The conduction band comes within 0.02 eV of its bottom at Γ too.", "Electrons, whose edge lies at the zone-boundary point k = (0.5, 0, 0): 6.78 mₑ along b, 440 at 3° from [10−1] and 690 at 7° from [101], with a harmonic mean of 19.8. Their band comes within 0.02 eV of that edge at Γ, where the gap counts as direct. Their density-of-states mass, that of one band with both spins which would hold as many carriers as all their valleys do, is 14.4 mₑ. At the edge's own wavevector, the next band of its spin lies 0.03 eV higher. Among the states within 0.1 eV of the edge, that vertical distance falls to zero. The other spin's edge lies at about the same level.", "Holes, whose edge lies at Γ: 2.70 mₑ along c, 11.8 along b and 960 normal to the bc plane, with a harmonic mean of 6.57. Their density-of-states mass, that of one band with both spins which would hold as many carriers as all their valleys do, is 3.69 mₑ. At the edge's own wavevector, the next band of its spin lies 0.15 eV lower. Among the states within 0.1 eV of the edge, that vertical distance falls to zero. The other spin's edge lies about 0.19 eV lower.", "The interpolation failed our checks on a uniform k-mesh of 72 points, so these masses are from one of 180, with any finer points near the band edges.", "The remaining notes are on the crystal's structure and ground state.", "The magnetic order is undecided, since the lowest states are too close to rank with confidence.", "The gap depends on the order: in r²SCAN+U and on the same k-points, another state, with opposed spins and no net moment, has a gap that is 0.10 eV wider."], "on_the_method": {"known_error": "We have no test on magnets or on bands as narrow as its electrons' and holes', whose masses depend strongly on the functional and the U, and whose real carriers often hop as small polarons."}}, "run_times": {"this_property": ["r²SCAN+U single point with band energies, 20 runs (74 atoms, 48 k-points, spin-polarised): from 2.2 min (bands at 25 k-points) to 23 min (bands at 151 k-points) on 16 vCPUs, summing to 3.4 h.", "BoltzTraP2, band interpolation and Boltzmann transport, 2 runs (74 atoms, 32 bands): 6 s (305 irreducible k-points) and 14 s (1,155 irreducible k-points) on 4 vCPUs.", "Together these used 55 vCPU-hours."]}}